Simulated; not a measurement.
{"formula": "Ag8InAl2", "space_group": "P-1", "property": "Bader charges", "method": {"name": "r²SCAN, with Bader's analysis of the density", "program": "our DFT code", "known_error": "In our tests on over 100 crystals, our DFT code's and VASP's mean charges of an element differed by 0.01 e in the median, and by about 0.3 e at most, in perchlorates, where our DFT code's match a calculation with all the electrons."}, "notes": ["Sites are numbered by element in the order of the structure's list, and are given only where an element's atoms differ by 0.05 e or more.", "A Bader charge is not an oxidation state: in a salt it's usually smaller, and in an alloy it also counts how the atoms share the space.", "Our own script averages the atoms' charges, and gives any maximum of the density on a bond between two like atoms of a non-metal or metalloid to those atoms.", "Electrons between the atoms, as in an electride, count as an atom's unless the density has a maximum there."], "structure": {"cell": {"a": 4.863, "b": 5.911, "c": 7.618, "alpha": 108.61, "beta": 105.13, "gamma": 96.34}, "sites": [["Ag", "2i", 0.1885, 0.9407, 0.374], ["Ag", "2i", 0.1983, 0.4511, 0.3564], ["Ag", "2i", 0.2766, 0.6264, 0.0166], ["Ag", "2i", 0.3632, 0.8624, 0.7439], ["In", "1a", 0, 0, 0], ["Al", "2i", 0.3101, 0.3461, 0.6817]], "relaxed_in": "r²SCAN", "starting_structure": "a calculated one from the Alexandria database"}, "values": {"mean_charges_e": {"Ag": -0.38, "In": 0.46, "Al": 1.31}, "charges_of_unlike_sites_e": {"Ag1": -0.45, "Ag2": -0.43, "Ag3": -0.54, "Ag4": -0.11}, "mean_basin_volumes_Å3": {"Ag": 19.5, "In": 19.2, "Al": 10.1}}, "ground_state": {"method": "r²SCAN", "program": "our DFT code", "energy_above_hull_meV_per_atom": 56, "magnetic_order": "none"}, "run_times": {"this_property": ["Our DFT code, r²SCAN single point with Bader charges (11 atoms, 480 k-points): 34 s on 16 vCPUs (Intel Xeon)."]}}